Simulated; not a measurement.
{"formula": "La3Mg2In", "space_group": "P4/mmm", "property": "relaxed structure and formation energy", "method": {"name": "r²SCAN", "program": "dft", "known_error": "On alloys and other crystals with few anions or none in our tests, it missed measured formation enthalpies by 0.05 eV per atom and volumes by 1.5% on average. Its competing phases and elements may have used any of our builds. Put on one zero, their energies agreed within 0.13 meV per atom in nine of ten, but about one magnetic run in fifty ended in another state."}, "notes": ["A learned potential took the relaxation's first steps, and DFT finished it. No distortion of lower symmetry was looked for, except any that an order of spins or orbitals brings, so the crystal may be unstable against one.", "The hull is built from a list of measured and predicted phases of these elements, in the same method. Most of those were relaxed by a learned potential and then loosely by DFT, which in a few left the potential's cell as it was.", "The states at the Fermi level are averaged over about 0.1 eV.", "A label such as La1 counts that element's sites, in the structure's order.", "The formation energy is relative to double hcp La, hcp Mg and tetragonal In."], "caution": "Some of these results are doubtful; see the notes after them.", "structure": {"cell": {"a": 3.964, "c": 11.996}, "sites": [["La", "1a", 0, 0, 0], ["La", "2g", 0, 0, 0.3368], ["Mg", "2h", 0.5, 0.5, 0.1644], ["In", "1d", 0.5, 0.5, 0.5]], "relaxed_in": "r²SCAN", "before_relaxation": {"source": "a calculated one from the Alexandria database", "space_group": "P4/mmm", "cell": {"a": 3.96, "c": 11.906}, "sites": [["La", "1a", 0, 0, 0], ["La", "2g", 0, 0, 0.336], ["Mg", "2h", 0.5, 0.5, 0.1639], ["In", "1d", 0.5, 0.5, 0.5]]}}, "values": {"formation_energy_eV_per_atom": -0.291, "energy_above_hull_meV_per_atom": 34, "cohesive_energy_eV_per_atom": 3.23, "band_gap_eV": 0.0, "states_at_fermi_level_per_eV_per_atom": 1.16, "unenhanced_sommerfeld_coefficient_mJ_per_K2_per_mol_of_atoms": 2.73, "density_g_per_cm3": 5.11, "volume_Å3_per_atom": 31.41, "magnetic_order": "ferromagnetic", "kind_of_order_is_decided_in_this_method": false, "net_moment_μB_per_formula_unit": 0.21, "dimensions_of_bonding": 3, "is_polar": false, "nearest_neighbours_Å": {"La–In": 3.42, "La–Mg": 3.43}, "neighbours": {"La1": "8 Mg at 3.43 Å and 6 La (4 at 3.96 and 2 at 4.04 Å)", "La2": "4 In at 3.42 Å, 4 Mg at 3.48 Å and 6 La (1 at 3.91, 4 at 3.96 and 1 at 4.04 Å)", "Mg": "8 La (4 at 3.43 and 4 at 3.48 Å)", "In": "8 La at 3.42 Å [cube]"}, "shortest_distances_of_other_pairs_Å": {"Mg–Mg": 3.94, "In–In": 3.96}, "lowest_mixture_of_other_formulas": [{"formula": "La3In", "space_group": "P6_3/mmc", "share_of_atoms": 0.4, "formation_energy_eV_per_atom": -0.392, "structure_is_by_analogy": true}, {"formula": "LaMg2", "space_group": "Fd-3m", "share_of_atoms": 0.4, "formation_energy_eV_per_atom": -0.15, "structure_is_by_analogy": true}, {"formula": "LaMgIn", "space_group": "P-62m", "share_of_atoms": 0.2, "formation_energy_eV_per_atom": -0.542, "structure_is_by_analogy": true}], "energy_above_that_mixture_meV_per_atom": 34}, "notes_on_the_results": {"notes": ["Another structure of this formula, one from Alexandria in space group Cmmm, lies 15 meV per atom below the crystal. That structure has a formation energy of −0.306 eV per atom and 31.4 Å³ per atom, and is listed with 6 atoms in its primitive cell. On its own mesh of k-points, that structure's gap is zero in r²SCAN.", "The La₃In in the mixture lies 6 meV per atom below a measured form, which is in space group Pm-3m (COD 1538828).", "The magnetic order is undecided, since the lowest states are too close to rank with confidence. DFT often gives a metal weak moments that the real one lacks, so this one's may not be real."]}, "run_times": {"relaxation_and_ground_state": ["The learned potential PET-MAD, first guess at the structure, which DFT may not use (6 atoms): 11 s on 4 vCPUs (AMD EPYC).", "r²SCAN single point, 15 runs: from 8 s (6 atoms, 243 k-points, light settings) to 2.5 min (6 atoms, 486 k-points, spin-polarised) on 4 vCPUs (Intel Xeon), summing to 7.8 min.", "r²SCAN relaxation (6 atoms, 196 k-points, spin-polarised, 6 steps): 36 s on 16 vCPUs (Intel Xeon).", "r²SCAN single point with band energies (6 atoms, 486 k-points, bands at 126 k-points, spin-polarised): 44 s on 16 vCPUs (Intel Xeon).", "Together these used 53 vCPU-minutes."]}}